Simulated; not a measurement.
{"formula": "K6CoS4", "space_group": "P6_3mc", "property": "surface energy and band edges", "of": {"face": "(0 0 0 1)", "terminations": ["3 K, with S at 0.13 Å beneath it as cut", "3 K, with Co at 0.87 Å beneath it as cut"]}, "method": {"name": "r²SCAN+rVV10 on a slab", "program": "dft"}, "notes": ["The cut breaks 14.7 K–S (3.10 to 3.60 Å) and 1.2 Co–S (2.36 Å) bonds per nm², for the two new faces together.", "The slab's two sides differ, so its energy and stress are their means, and any pair of numbers is in the order of the terminations.", "The slab is bare and stoichiometric. A learned potential (PET-OMat) chose its cut.", "The remaining notes are on the crystal's structure and ground state.", "Without a U, the gap in r²SCAN+rVV10 of a compound with moments on an open d shell can be several times too narrow.", "r²SCAN+rVV10 can choose the wrong magnetic order, or give one to a crystal that really has none."], "caution": "Some of these results are doubtful; see the notes after them.", "values": {"mean_surface_energy_J_per_m2": null, "ionisation_energy_eV": null, "electron_affinity_eV": null}, "structure": {"cell": {"a": 9.71, "c": 7.552}, "sites": [["K", "6c", 0.1467, 0.8533, 0], ["K", "6c", 0.472, 0.528, 0.3195], ["Co", "2b", "1/3", "2/3", 0.7046], ["S", "2b", "1/3", "2/3", 0.0177], ["S", "6c", 0.1992, 0.8008, 0.6071]], "relaxed_in": "r²SCAN+rVV10", "starting_structure": "a calculated one from the Materials Project", "slab": {"atoms": 66, "thickness_A": 22.7, "surface_cell": {"a": 9.71, "b": 9.71, "gamma": 120.0}}}, "ground_state": {"method": "r²SCAN+rVV10", "program": "dft", "energy_above_hull_meV_per_atom": 0, "magnetic_order": "antiferromagnetic"}, "notes_on_the_results": {"notes": ["Those differ slightly, which adds to the error of any difference between the runs, and can by itself fail a check.", "As cut, the slab has an electric field inside, from a polar cut or from charge that passes between its sides, and it wasn't relaxed. Another termination of this face needn't have one. Such a field tilts a slab's levels, and makes its energy depend on its thickness. So its figures are unreliable, and none is given as a value."], "on_the_method": {"known_error": "None applies, since it gives no value."}}, "run_times": {"this_property": ["The learned potential PET-OMat, first guess at the structure, which DFT may not use (22 atoms): 7 s on 4 vCPUs (Intel Xeon).", "The learned potential PET-OMat, screening and relaxations of candidate slabs, 4 runs: from 96 s (at most 96 atoms, 1 face) to 6.0 min (at most 96 atoms, 11 faces) on 16 vCPUs, summing to 12 min.", "r²SCAN+rVV10 relaxation in a fixed cell, 5 runs (spin-polarised, cell with vacuum): from 64 s (44 atoms, 6 k-points, 5 steps) to 5.2 min (88 atoms, 2 k-points, 7 steps) on 16 vCPUs (AMD EPYC), summing to 12 min.", "r²SCAN+rVV10 relaxation in a fixed cell, 2 runs (132 atoms, spin-polarised, cell with vacuum): 11 min (6 k-points, 5 steps) and 25 min (12 k-points, 6 steps) on 32 vCPUs (AMD EPYC).", "r²SCAN+rVV10 single point, 16 runs (spin-polarised): from 14 s (22 atoms, 3×3×3 k-mesh) to 11 min (132 atoms, 6 k-points, cell with vacuum) on 16 vCPUs (AMD EPYC), summing to 40 min.", "r²SCAN+rVV10 single point, 2 runs (132 atoms, 24 k-points, spin-polarised, cell with vacuum): 30 to 31 min each on 32 vCPUs (Intel Xeon).", "r²SCAN+rVV10 single point with band energies, 3 runs (spin-polarised): from 13 s (22 atoms, 3×3×3 k-mesh, bands at 1 k-point) to 9.4 min (110 atoms, 6 k-points, bands at 17 k-points, cell with vacuum) on 16 vCPUs (AMD EPYC), summing to 13 min.", "r²SCAN+rVV10 single point with band energies (132 atoms, 24 k-points, bands at 14 k-points, spin-polarised, cell with vacuum): 33 min on 32 vCPUs (Intel Xeon).", "HSE06 single point with band energies (22 atoms, 3×3×3 k-mesh, bands at 1 k-point, spin-polarised): 98 s on 16 vCPUs (AMD EPYC).", "HSE06 single point, 2 runs (spin-polarised, cell with vacuum): 4.7 min (66 atoms, 2 k-points) and 5.2 min (44 atoms, 4 k-points) on 16 vCPUs (AMD EPYC).", "HSE06 single point (88 atoms, 6 k-points, spin-polarised, cell with vacuum): 17 min on 32 vCPUs (AMD EPYC).", "r²SCAN+rVV10 single point, with its SCF unconverged (66 atoms, 9 k-points, spin-polarised, cell with vacuum): 20 min on 16 vCPUs (AMD EPYC).", "r²SCAN+rVV10 single point (66 atoms, 9 k-points, spin-polarised, cell with vacuum): 31 min on 32 vCPUs (Intel Xeon).", "r²SCAN+rVV10 single point (66 atoms, 36 k-points, spin-polarised, cell with vacuum): 35 min on 16 vCPUs (AMD EPYC).", "Together these used 133 vCPU-hours.", "These runs were for 4 cuts of its faces together."]}}